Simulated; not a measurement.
{"formula": "Zr4CuGe", "space_group": "I422", "property": "orbital make-up of the electronic states", "method": {"name": "r²SCAN, with Löwdin's projections of the states", "program": "our DFT code", "known_error": "In our tests on 61 crystals, our DFT code and VASP agreed within 0.05 eV on a centre and 1 point on a share nine times in ten, but another choice of orbitals often changes a share by 10 to 60% of itself, and typically moves a centre by 0.1 eV, or by 0.3 for an early metal's d and 0.7 for a metal's p."}, "notes": ["Our DFT code projects the states on free atoms' orbitals, made orthogonal by Löwdin's method, and our own script averages over energy, so counts and shares are approximate.", "A shell's centre is the mean energy of the middle 80% of its filled states, over all its element's atoms, and its marks are the means around their 10% and 90% points. Its count includes its share of the bonds, so a formally empty shell has one too.", "Energies are from the Fermi level, and states are counted down to −12 eV, or −17 for Zr 4d, Ge 4s and Ge 4p. A shell may have gaps between its marks, so its centre is a mean and needn't be a level. Weight in a distant band can pull a mark far out, and the centre too.", "Densities of states are of both spins, and are converged to about 5%, except beside narrow peaks and in dips. Those at the Fermi level are averaged over about 0.1 eV, so beside a steep edge they take in its tail.", "The rest of the states lies in shells that aren't named, such as most elements' outer s, or in no orbital, as between the atoms. Most metals' empty p shells aren't projected on, so their neighbours' counts and shares take in part of that weight."], "structure": {"cell": {"a": 6.588, "c": 5.432}, "sites": [["Zr", "8j", 0.1566, 0.6566, 0.25], ["Cu", "2a", 0, 0, 0], ["Ge", "2b", 0, 0, 0.5]], "relaxed_in": "r²SCAN", "starting_structure": "a calculated one from the Alexandria database"}, "values": {"filled_shells": {"Zr 4d": {"electrons_per_atom": 3.1, "centre_eV": -1.36, "lower_mark_eV": -3.9, "upper_mark_eV": -0.2}, "Cu 3d": {"electrons_per_atom": 9.6, "centre_eV": -3.5, "lower_mark_eV": -3.9, "upper_mark_eV": -2.6}, "Ge 4s": {"electrons_per_atom": 1.3, "centre_eV": -8.9, "lower_mark_eV": -9.4, "upper_mark_eV": -5.1}, "Ge 4p": {"electrons_per_atom": 3.2, "centre_eV": -2.8, "lower_mark_eV": -4.8, "upper_mark_eV": -0.9}}, "states_at_the_fermi_level_per_eV_per_atom": 1.22, "mean_states_per_eV_per_atom_in_ranges_from_the_fermi_level": {"−1.5 to 0 eV": 1.2, "−0.3 to 0 eV": 1.08, "0 to 0.3 eV": 1.06, "0 to 1.5 eV": 0.68}, "shares_at_the_fermi_level_percent": {"Zr 4d": 78, "Ge 4p": 4, "Cu 3d": 3, "the rest": 15}, "states_at_the_fermi_level_per_eV_per_atom_of_its_element": {"Zr 4d": 1.43, "Cu 3d": 0.24, "Ge 4s": 0.011, "Ge 4p": 0.29}}, "ground_state": {"method": "r²SCAN", "program": "our DFT code", "energy_above_hull_meV_per_atom": 28, "magnetic_order": "none"}, "notes_on_the_results": {"notes": ["Within 1.5 eV of the Fermi level the density of states, per eV and atom and averaged over about 0.1 eV, is highest (1.44) at −0.75 eV. It stays above half of that from −1.53 to +0.42 eV, which reaches beyond those 1.5 eV. Within 1.5 eV of the Fermi level it is lowest (0.44) at +0.70 eV."]}, "run_times": {"this_property": ["Our DFT code, r²SCAN single point with density of states (6 atoms, 9×9×9 k-mesh, 16×16×16 k-mesh for the density of states): 16 s on 16 vCPUs (AMD EPYC)."]}}